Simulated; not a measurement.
{"formula": "CoTiO3", "space_group": "R-3", "property": "a magnetic insulator's quasiparticle gap, and each spin's band edges", "method": {"name": "spin-polarised G₀W₀, starting from the crystal as relaxed in r²SCAN+U (U = 2.3 eV on Co and 1.4 eV on Ti)", "program": "VASP 6.6.1", "settings": {"start": "HSE06"}, "as_run": ["G₀W₀ from HSE06, by VASP, on its structure and magnetic order from r²SCAN+U, with the screening's full dependence on frequency and without spin–orbit coupling or phonons. The d orbitals of Co are filled as in the ground state, but neither HSE06 nor G₀W₀ has a U.", "The shifts are those of like states in self-consistent r²SCAN+U, at the edges' k-points and others near them in energy. That run has a U of 4 eV, starts from the collinear filling of the d orbitals, and tries no other."], "by_quantity": ["band gap, least direct gap: G₀W₀ from HSE06", "band gap: G₀W₀ from HSE06 with spin–orbit coupling"], "spin_orbit_shift_from": {"band gap": "r²SCAN+U"}, "in_general": "One step of many-body perturbation theory corrects each spin's band edges, in the ground state's magnetic order. Multiplets and phonons are left out, as is spin–orbit coupling unless named. Against 15 magnets' measured, mostly optical gaps, G₀W₀ from r²SCAN missed by 0.35 eV on average. From HSE06 it was near for Mn²⁺, and otherwise 0.8–1.8 eV too wide. In one more, nearly gapless in r²SCAN, both were far too narrow. VASP calculates every self-energy. Our own scripts extrapolate its results in mesh and basis, carry the basis's effect from state to state by a fit, interpolate between k-points, and add spin–orbit shifts from r²SCAN+U, or else PBEsol+U.", "caveats": ["In tests on several magnets, a second GW code with other pseudopotentials gave gaps up to 0.6 eV wider or narrower, which the stated numerical error doesn't cover."]}, "notes": ["G₀W₀ from HSE06, by VASP, on its structure and magnetic order from r²SCAN+U, with the screening's full dependence on frequency and without spin–orbit coupling or phonons. The d orbitals of Co are filled as in the ground state, but neither HSE06 nor G₀W₀ has a U."], "caution": "Some of these results are doubtful; see the notes after them.", "values": {"band_gap_by_G₀W₀_from_HSE06_in_eV": 3.96, "least_direct_gap_within_one_spin_by_G₀W₀_from_HSE06_in_eV": 3.97, "splitting_of_the_conduction_edge_between_the_spins_by_G₀W₀_from_HSE06_in_eV": 0, "splitting_of_the_valence_edge_between_the_spins_by_G₀W₀_from_HSE06_in_eV": 0, "edges_in_opposite_spins_by_G₀W₀_from_HSE06": false, "band_gap_of_the_HSE06_run_from_which_G₀W₀_starts_in_eV": 3.69, "margin_from_the_conduction_edge_up_to_the_lowest_empty_d_level_by_G₀W₀_from_HSE06_in_eV": 0, "band_gap_by_G₀W₀_from_HSE06_with_spin–orbit_coupling_in_eV": 3.95, "splitting_of_the_conduction_edge_between_the_spins_by_G₀W₀_from_HSE06_with_spin–orbit_coupling_in_eV": 0, "margin_from_the_conduction_edge_up_to_the_lowest_empty_d_level_by_G₀W₀_from_HSE06_with_spin–orbit_coupling_in_eV": 0}, "structure": {"cell": {"a": 5.08, "c": 13.897}, "sites": [["Co", "6c", 0, 0, 0.1432], ["Ti", "6c", 0, 0, 0.3546], ["O", "18f", 0.0183, 0.3719, 0.9208]], "relaxed_in": "r²SCAN+U (U = 2.3 eV on Co and 1.4 eV on Ti)", "starting_structure": "a measured one from the Crystallography Open Database"}, "notes_on_the_results": {"notes": ["Band gap by G₀W₀: 3.96 eV, indirect. The least direct gap is 3.97 eV. That is in the zone of the magnetic cell, which is twice as large as the crystal's primitive cell and folds its bands. Other k-points, in another valley or along a flat band, lie so near an edge in energy that whether the gap is direct is too close to tell.", "By their charge within the atoms' spheres, at the nearest k-points that were calculated, the states at the top are 75% Co d and 15% O p, and those at the bottom 60% Ti d and 13% Co d. In these runs HSE06's own gap is 3.69 eV. The electrons' permittivity ε∞, in the RPA on HSE06's orbitals, is 4.5 on the finest mesh. The quasiparticles' weights Z are 0.73 at the top and 0.76 at the bottom.", "Convergence: meshes of 8 and 16 k-points, with the screening and the empty bands cut off at 100 eV, put the two edge states 4.00 eV apart. Extrapolating the mesh changes that by +0.02 eV, and extrapolating the basis by −0.06 eV. These steps are numerical, and only their sum is G₀W₀'s gap. The basis's effect was found by G₀W₀ from r²SCAN+U on a coarse mesh, in the chemical cell with parallel spins, with cutoffs of up to 400 eV, and carried to these states by a fit on their orbitals. The gap's numerical error is about ±0.19 eV, mostly from the basis.", "With spin–orbit coupling and the spins along c, the gap is 3.95 eV. The shifts are those of like states in self-consistent r²SCAN+U, at the edges' k-points and others near them in energy. That run has a U of 4 eV, starts from the collinear filling of the d orbitals, and tries no other."], "on_the_method": {"caveats": ["Its least direct gap is in the zone of its magnetic cell, which is larger than the crystal's primitive cell and folds its bands, so an indirect gap can appear direct.", "The gap's numerical error is about ±0.19 eV, mostly from the basis."], "uncertainty_of_the_calculation": {"band gap": "0.19 eV"}}}, "run_times": {"this_calculation": ["VASP, G₀W₀@HSE06 quasiparticle energies with ground states in r²SCAN+U and HSE06, 2 runs (20 atoms, 576 bands, 100 eV screening cutoff, spin-polarised): 43 min (2×2×2 k-mesh) and 56 min (16 k-points) on 32 vCPUs.", "VASP, G₀W₀@r²SCAN+U quasiparticle energies with their ground state, 2 runs (10 atoms, 4 k-points, spin-polarised): 1.7 min (288 bands, 100 eV screening cutoff) and 7.1 min (1,040 bands, 260 eV screening cutoff) on 16 vCPUs (AMD EPYC).", "VASP, G₀W₀@r²SCAN+U quasiparticle energies with their ground state (10 atoms, 4 k-points, 1,920 bands, 400 eV screening cutoff, spin-polarised): 21 min on 32 vCPUs (AMD EPYC).", "VASP, r²SCAN+U band energies with and without spin–orbit coupling, including their ground state (20 atoms, 4 k-points, spin-polarised): 20 min on 16 vCPUs (AMD EPYC).", "Together these used 72 vCPU-hours."]}}